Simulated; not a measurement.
{"formula": "C16H12Cl4N2", "space_group": "P2_1/c", "property": "relaxed structure and formation energy", "method": {"name": "r²SCAN+rVV10", "program": "dft", "known_error": "On molecular and organic crystals with hydrogen in our tests, none with a Hubbard U, it put 14 formation energies 0.1 eV per atom below their measured enthalpies, and made volumes 5% too small, on average. Its competing phases and elements may have used any of our builds. Put on one zero, their energies agreed within 0.13 meV per atom in nine of ten, but about one magnetic run in fifty ended in another state."}, "notes": ["The hull is built from a list of measured and predicted phases of these elements, in the same method. Most of those were relaxed by a learned potential and then loosely by DFT, which in a few left the potential's cell as it was.", "The formation energy leaves out zero-point energy, which matters with so much hydrogen.", "The cohesive energy is relative to free atoms, and not to free molecules.", "An organic compound can lie far above the hull and still keep, since its bonds change only over high barriers.", "The groups are judged by their atoms' distances, and leave out bonds to metals.", "A label such as C1 counts that element's sites, in the structure's order.", "The formation energy is relative to graphite, H₂ molecules, N₂ molecules and Cl₂ molecules.", "Our list of phases has no other structure of this formula, so none was compared.", "In a crystal of molecules, the gap in r²SCAN+rVV10 was typically 35 to 45% narrower than by G₀W₀ in our tests."], "values": {"formation_energy_eV_per_atom": -0.032, "energy_above_hull_meV_per_atom": 312, "cohesive_energy_eV_per_atom": 4.92, "band_gap_eV": 3.11, "gap_is_direct": false, "least_direct_gap_eV": 3.13, "density_g_per_cm3": 1.61, "volume_Å3_per_atom": 11.37, "magnetic_order": "none", "covalent_groups_of_non_metals_per_formula_unit": {"C16H12Cl4N2": 1}, "dimensions_of_bonding": 0, "is_polar": false, "nearest_neighbours_Å": {"C–H": 1.08, "C–N": 1.27, "C–C": 1.38, "C–Cl": 1.73}, "neighbours": {"C1": "2 H at 1.10 Å (107° apart), 1 N at 1.44 Å and 1 C at 1.53 Å (N–C–C 110°)", "C2, C3 and C8": "1 H at 1.08 Å and 2 C at 1.38 to 1.40 Å (C–C–C 118 to 122°)", "C4": "1 H at 1.10 Å, 1 N at 1.27 Å and 1 C at 1.46 Å (N–C–C 121°)", "C5": "3 C (2 at 1.40 and 1 at 1.46 Å)", "C6 and C7": "2 C at 1.39 to 1.40 Å (122° apart) and 1 Cl at 1.73 to 1.74 Å", "H1, H2, H3, H4, H5 and H6": "1 C at 1.08 to 1.10 Å", "N": "2 C at 1.27 and 1.44 Å (119° apart)", "Cl1 and Cl2": "1 C at 1.73 to 1.74 Å"}, "lowest_mixture_of_other_formulas": [{"formula": "C", "share_of_atoms": 0.456}, {"formula": "NH4(HCl)3Cl", "space_group": "R3c", "share_of_atoms": 0.235, "formation_energy_eV_per_atom": -0.674, "structure_is_by_analogy": true}, {"formula": "NH4Cl", "space_group": "P-43m", "share_of_atoms": 0.235, "formation_energy_eV_per_atom": -0.706, "structure_is_from": "the Materials Project"}, {"formula": "CH4", "space_group": "I-43m", "share_of_atoms": 0.073, "formation_energy_eV_per_atom": -0.258, "structure_is_from": "the Materials Project"}], "energy_above_that_mixture_meV_per_atom": 312}, "structure": {"cell": {"a": 13.332, "b": 4.443, "c": 14.726, "beta": 117.59}, "sites": [["C", "4e", 0.0412, 0.0669, 0.052], ["C", "4e", 0.1389, 0.0558, 0.7985], ["C", "4e", 0.1709, 0.2579, 0.8781], ["C", "4e", 0.1787, 0.7095, 0.687], ["C", "4e", 0.2169, 0.5711, 0.2705], ["C", "4e", 0.2844, 0.1632, 0.4327], ["C", "4e", 0.3303, 0.0151, 0.8277], ["C", "4e", 0.3652, 0.2184, 0.9084], ["H", "4e", -0.0026, 0.2475, 0.0705], ["H", "4e", 0.0509, 0.5111, 0.2562], ["H", "4e", 0.114, 0.1689, 0.0477], ["H", "4e", 0.1083, 0.1519, 0.398], ["H", "4e", 0.2442, 0.5875, 0.6766], ["H", "4e", 0.4536, 0.2221, 0.4513], ["N", "4e", 0.0739, 0.6602, 0.6305], ["Cl", "4e", 0.3255, 0.5809, 0.0353], ["Cl", "4e", 0.4345, 0.6356, 0.3019]], "relaxed_in": "r²SCAN+rVV10", "before_relaxation": {"source": "a measured one from the Crystallography Open Database", "space_group": "P2_1/c", "cell": {"a": 13.572, "b": 4.499, "c": 15.067, "beta": 118.86}, "sites": [["C", "4e", 0.0423, 0.0651, 0.05], ["C", "4e", 0.1407, 0.0394, 0.7958], ["C", "4e", 0.1725, 0.2323, 0.8731], ["C", "4e", 0.1761, 0.7129, 0.6837], ["C", "4e", 0.2158, 0.5762, 0.2664], ["C", "4e", 0.2836, 0.1822, 0.4267], ["C", "4e", 0.3255, 0.0078, 0.8206], ["C", "4e", 0.3595, 0.2072, 0.9], ["H", "4e", 0.0099, 0.2362, 0.0657], ["H", "4e", 0.0657, 0.5189, 0.2606], ["H", "4e", 0.1081, 0.1305, 0.0461], ["H", "4e", 0.1201, 0.1928, 0.3903], ["H", "4e", 0.2285, 0.616, 0.671], ["H", "4e", 0.4343, 0.2337, 0.4354], ["N", "4e", 0.0741, 0.6559, 0.6286], ["Cl", "4e", 0.3258, 0.5529, 0.0273], ["Cl", "4e", 0.4267, 0.623, 0.2938]]}}, "measured": ["Measured at 290 K: a = 13.572 Å, b = 4.499 Å, c = 15.067 Å and β = 118.86° (Abbasi et al., Acta Crystallographica E, 2007; COD 2216304). The relaxed volume is 4.0% smaller. In the measured cell, the relaxed fractional coordinates put every atom but H within 0.18 Å of its measured place, and every H within 0.31 Å. A measured place of H is often rough, above all where it was found with X-rays, which hardly see H and put it too near the atom that it is bonded to."], "notes_on_the_results": {"notes": ["DFT reaches this structure both by itself and after a learned potential has taken the relaxation's first steps. No distortion of lower symmetry was looked for, except any that an order of spins or orbitals brings, so the crystal may be unstable against one.", "The strongest bonds, judged by their lengths, form separate C₁₆H₁₂N₂Cl₄ groups, and the shortest contact between those is H–H at 2.31 Å. Between atoms other than H it is C–N at 3.24 Å.", "No moments survive from a start with parallel spins.", "The band gap is indirect, from the zone-boundary point k = (0.5, 0.5, 0) to a point near k = (0, 0.43, 0). At their nearest, the two edges' k-points lie 0.28 Å⁻¹ apart. The least direct gap lies at a point near k = (0.33, 0.48, 0). Here k is in the reciprocal axes of the conventional cell."]}, "run_times": {"relaxation_and_ground_state": ["The learned potential PET-MAD, first guess at the structure, which DFT may not use (68 atoms): 21 s on 4 vCPUs (AMD EPYC).", "r²SCAN+rVV10 single point, 2 runs (68 atoms, 15 k-points, spin-polarised): 23 to 25 s each on 16 vCPUs (Intel Xeon).", "r²SCAN+rVV10 relaxation, 4 runs (68 atoms): from 29 s (15 k-points, 7 steps) to 56 s (15 k-points, 16 steps) on 16 vCPUs (Intel Xeon), summing to 2.9 min.", "r²SCAN+rVV10 single point with band energies, 3 runs (68 atoms, 15 k-points): from 15 s (bands at 24 k-points) to 35 s (bands at 57 k-points) on 16 vCPUs (Intel Xeon), summing to 75 s.", "Together these used 80 vCPU-minutes."]}}